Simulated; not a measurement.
{"formula": "Rb2NdPuO6", "space_group": "Fm-3m", "property": "band gap", "method": {"name": "HSE06, without phonons or spin–orbit coupling", "program": "our DFT code", "known_error": "We have no test on such magnets, and in our tests on four magnetic dioxides of actinides HSE06 missed the measured gap by 0.3 eV on average."}, "notes": ["Whether the gap is direct is judged in the zone of the magnetic cell, which is twice as large as the crystal's primitive cell and folds its bands.", "Real 4f levels can lie within the gap, and absorb light below it.", "Spin–orbit coupling, which is left out, splits a partly filled f shell, and may change this gap markedly.", "The remaining notes are on the crystal's structure and ground state.", "Nd is calculated as trivalent, with its 4f electrons held in the core, so their moment and levels are left out. Its PAW file is pslibrary's, regenerated with an added f projector that was set by agreement with VASP.", "A partly filled 5f shell has several states in r²SCAN, and a calculation can end in one that is up to 0.1 eV per atom above the lowest, with another gap and another ranking of the magnetic orders.", "r²SCAN puts the filled 5f levels of plutonium too high and the empty ones too low, so the real gap may be much wider than r²SCAN's, as it was by 1.5 to 2 eV in our tests of three dioxides.", "The ground state's values with spin–orbit coupling are our DFT code's without it, plus the changes that VASP finds in r²SCAN, since our DFT code can't add it with our PAW files that hold 4f electrons in the core.", "r²SCAN can choose the wrong magnetic order, or give one to a crystal that really has none."], "caution": "The crystal's structure or ground state is in some doubt; see the notes after the results.", "structure": {"cell": {"a": 8.741}, "sites": [["Rb", "8c", 0.25, 0.25, 0.25], ["Nd", "4a", 0, 0, 0], ["Pu", "4b", 0.5, 0.5, 0.5], ["O", "24e", 0.2703, 0, 0]], "relaxed_in": "r²SCAN", "starting_structure": "a calculated one from the Alexandria database"}, "values": {"band_gap_eV": 3.23, "gap_type": "indirect, but nearly direct", "least_direct_gap_eV": 3.25, "band_gap_with_spin_orbit_eV": null}, "ground_state": {"method": "r²SCAN", "program": "our DFT code", "energy_above_hull_meV_per_atom": 0, "band_gap_eV": 2.15, "band_gap_with_spin_orbit_eV": 1.59, "magnetic_order_without_4f_moments": "antiferromagnetic"}, "notes_on_the_results": {"notes": ["HSE06 with spin–orbit coupling isn't set up here for magnets. The change that the coupling makes in VASP's r²SCAN would leave a gap of 2.67 eV, but what it does to this partly filled shell there needn't hold in HSE06.", "The remaining notes are on the crystal's structure and ground state.", "The ground state's moments on plutonium are the spins alone, without the orbital moments that spin–orbit coupling brings. The real moments on plutonium, and their order, may be quite different, or they may vanish.", "The ground state's band edges weren't searched for again with spin–orbit coupling, so its gap with that may be too wide."]}, "run_times": {"this_property": ["Our DFT code, HSE06 single point with band energies, 2 runs (20 atoms, 25 k-points, bands at 8 k-points, spin-polarised): 6.9 to 8.1 min each on 16 vCPUs (Intel Xeon).", "Our DFT code, PBEsol+U single point, 2 runs (20 atoms, 16 k-points, spin-polarised): 13 to 14 s each on 4 vCPUs (Intel Xeon).", "Our DFT code, PBEsol+U search for the lowest filling of the orbitals (20 atoms, 16 k-points, spin-polarised, light settings): 53 s on 4 vCPUs (Intel Xeon).", "Together these used 4.1 vCPU-hours."]}}